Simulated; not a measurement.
{"series": "interstitial O in a stack of SiO₂ on Si(001), by its depth at interface 1, Si(001) under SiO₂", "what_changes": "its depth, and with it the local bonds and strain, and the potential of any built-in field, which in a glass is an accident of this small cell", "about": "These values are gathered from the members' own records, and the series may have further members that aren't given here. A pair of members is compared in the methods that have both. The methods disagree on it if two put it in opposite orders, each by more than any stated margin, and it's otherwise too close to tell if one is within that margin. Signs are counted likewise. A percentage is null where the mean size is within the margin. Agreement between methods doesn't show that they're right.", "quantities": [{"quantity": "the formation energy of charge 0, in eV, with atoms exchanged with their elements", "methods_and_checks": ["Plane-wave PAW DFT, with waves that fade out about a cutoff of 510 eV and end at 561, the one k-point (¼, ¼, ¼) and 0.01 eV of Gaussian smearing. The meta-GGA r²SCAN and the screened hybrid HSE06 each relaxed all the atoms, at a fixed lattice. Each cell is a periodic stack of 200 to 350 atoms or so, and a charge's images are corrected for in a model of layered dielectrics. Each charge has the lowest form that a search found near that site with the charge kept at the defect. Where a level lies outside the stack's gap, one of its charges is only metastable, and may lie several eV over a form that gives its carrier to the bands. A layer's band edges are calculated apart, in the same functional on a k-mesh, and lined up by the potential at its inner atoms. They are the bulk material's, and lack a thin layer's confinement, though a monolayer's are those of the lone sheet. A crystal's have r²SCAN's shift from spin–orbit coupling, which nothing else has, and a glass's lie in the tails of its bands. Against 10 measured levels of dangling bonds at Si and SiC under SiO₂, HSE06 was 0.58 eV off on average (28% of the gap). That failed our check, as it did no better between like cases than predicting no change. On Si its +1/0 levels were on average 0.31 eV too low (28%), and its 0/−1 levels 0.13 eV too high (12%). On SiC those of a C adatom over a second-layer C, which may not be the measured centre, were 2.01 eV too high (62%). Against 46 measured levels of main-group defects in bulk crystals, placed in the middle of such stacks' channels, HSE06 gave a value for 43, and was 0.13 eV off on average (7% of the gap). That missed our marks, but beat predicting no change between like cases. Against 24 measured levels of transition metals placed likewise, HSE06 was 0.18 eV off on average (13% of the gap). That passed our check. Against 9 measured levels in insulators, which are less surely assigned, HSE06 gave a value for 7, and was 0.54 eV off on average (8% of the insulator's calculated gap), mostly too low. That missed our marks, but beat predicting no change between like cases. Against 36 measured valence offsets at insulators, HSE06 was 0.73 eV off on average (36% of their size), mostly too low. That missed our marks, but beat predicting no change between like cases. HSE06's isotropic hyperfine couplings were a median of 22% from 9 measured ones. That missed our marks, but beat predicting no change between like cases."], "members": [{"member": "7.0 Å into the Si from interface 1, Si(001) under SiO₂ (started beside Si79)", "HSE06": -2.7, "HISS": -2.95, "r²SCAN": -2.87}, {"member": "2.8 Å into the Si from interface 1, Si(001) under SiO₂ (started beside Si102)", "HSE06": -2.96, "HISS": -3.23, "r²SCAN": -3.13}, {"member": "1.3 Å into the Si from interface 1, Si(001) under SiO₂ (started beside Si121)", "HSE06": -4.03, "HISS": -4.36, "r²SCAN": -4.18}, {"member": "1.3 Å into the Si from interface 1, Si(001) under SiO₂ (started beside O238)", "note": "In HSE06's charge 0 the added atom has displaced one of the stack's own, which leaves O238 as the interstitial. ", "HSE06": -4.03, "HISS": -4.36, "r²SCAN": -4.18}, {"member": "1.3 Å into the Si from interface 1, Si(001) under SiO₂ (started beside O201)", "note": "In HSE06's charge 0 the added atom has displaced one of the stack's own, which leaves O238 as the interstitial. ", "HSE06": -4.03, "HISS": -4.36, "r²SCAN": -4.18}, {"member": "0.4 Å into the Si from interface 1, Si(001) under SiO₂ (started beside O197)", "note": "In HSE06 these atoms have left their sites in the clean stack, by up to 2.7 Å: in charge +2 and +1, Si130 and O181; in charge −1 and −2, Si130. The energies and levels of such a charge include that rearrangement. In HSE06's charge −1 and −2 the defect's rebonding has left Si111 short of a bond, about 5 Å away and 2.5 Å into the Si from interface 1, Si(001) under SiO₂. In charge −1 an unpaired electron is centred there. A carrier on such an atom counts as staying at the defect, but the place given and the model of the images don't follow it there. In HSE06's charge +2 and +1 one of the stack's own H atoms has left its bond (Si128–H133), which makes another defect. Its energy and levels include that reaction. In HSE06's charge +2 and +1 the added atom has displaced one of the stack's own, which leaves O181 as the interstitial. In HSE06's charge 0 the added atom has pushed one of the stack's own over 2 Å away. The place given is the added atom's, and the trap may lie several Å from it.", "HSE06": -3.71, "HISS": -4.03, "r²SCAN": -3.88}, {"member": "0.1 Å into the amorphous SiO₂ from interface 1, Si(001) under SiO₂ (started beside O189)", "HSE06": -4.28, "HISS": -4.64, "r²SCAN": -4.42}], "agreement": {"margin": 0.05, "all methods": {"on_each_member's_sign": {"agree": 7, "disagree": 0}, "on_each_pair's_order": {"agree": 18, "disagree": 0, "too_close_to_tell": 3}}, "HISS against HSE06": {"on_each_member's_sign": {"agree": 7, "disagree": 0}, "on_each_pair's_order": {"agree": 18, "disagree": 0, "too_close_to_tell": 3}, "mean_difference": -0.313, "mean_absolute_difference_as_percent_of_the_mean_size": 8.5, "mean_absolute_difference_in_changes_between_members_as_percent_of_their_mean_size": 6.4}, "r²SCAN against HSE06": {"on_each_member's_sign": {"agree": 7, "disagree": 0}, "on_each_pair's_order": {"agree": 18, "disagree": 0, "too_close_to_tell": 3}, "mean_difference": -0.157, "mean_absolute_difference_as_percent_of_the_mean_size": 4.3, "mean_absolute_difference_in_changes_between_members_as_percent_of_their_mean_size": 2.1}}}]}